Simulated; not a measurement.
{"formula": "La2Ni3PtSi4", "space_group": "P-4m2", "property": "optical response and colour of a metal", "method": {"name": "r²SCAN", "program": "dft", "known_error": "In our tests on 21 metals, its reflectance near 633 nm missed the measured one by 4 percentage points in the median, but by 19 to 28 in copper, TiN and AuAl₂, and in an earlier test by 38 in VN."}, "notes": ["The spectrum is that of independent particles, without local fields or spin–orbit coupling. The free electrons' damping isn't calculated, but taken as 0.1 eV. The transitions between bands are smeared by 0.1 eV, and their lifetimes, which would smooth peaks and dips, are left out.", "A reflectance is a flat surface's at normal incidence, and the colour is that of its mirror reflection in daylight. They and ε are means over polarisations. The film is free-standing and has that mean ε, and the sunlight is AM1.5G. The sphere is far smaller than the wavelength, and a value for a range is a mean over photon energy.", "r²SCAN misplaces the f levels of La, so the transitions from or to them are unreliable.", "The lowest plasmon is taken as the first energy at which ε₁ rises through zero with an ε₂ under 2, or under 5 if that zero is sharp. The strongest peak of energy loss can lie far higher. Over 8 eV ε₁ often grazes zero, so the plasmon can be many eV wide, and another zero could have counted. Its energy hasn't been tested against measurement."], "structure": {"cell": {"a": 4.097, "c": 9.858}, "sites": [["La", "2g", 0, 0.5, 0.2589], ["Ni", "1a", 0, 0, 0], ["Ni", "2g", 0, 0.5, 0.6183], ["Pt", "1b", 0.5, 0.5, 0], ["Si", "1c", 0.5, 0.5, 0.5], ["Si", "1d", 0, 0, 0.5], ["Si", "2g", 0, 0.5, 0.8666]], "relaxed_in": "r²SCAN", "starting_structure": "a calculated one from the Alexandria database"}, "values": {"unscreened_plasma_energy_of_free_electrons_eV": 4.29, "least_unscreened_plasma_energy_over_polarisations_eV": 3.1, "polarisation_of_plasmon_and_onset": "across c", "lowest_plasmon_eV": 15.65, "interband_onset_eV": null, "reflectance_percent": {"450 nm": 42, "550 nm": 46, "633 nm": 46, "650 nm": 47}, "permittivity_at_633_nm": {"ε1": 1.4, "ε2": 13}, "interband_ε2": {"0.5 eV": 50, "0.75 eV": 33, "1 eV": 25, "1.25 eV": 19, "1.5 eV": 17, "2 eV": 13, "3 eV": 11, "5 eV": 10}, "colour_CIELAB": {"L*": 73, "a*": -3, "b*": 4, "C*": 4}, "sunlight_absorbed_by_an_opaque_piece_percent": 45, "daylight_through_a_10_nm_film_percent": 31, "width_of_hyperbolic_range_eV": 0.0, "absorption_of_a_small_sphere_in_water_um2_per_um3": {"400 to 700 nm": 18, "700 to 1350 nm": 7.6}, "mean_interband_ε2_from_800_to_2500_nm": 27}, "ground_state": {"method": "r²SCAN", "program": "dft", "energy_above_hull_meV_per_atom": 14, "magnetic_order": "none"}, "notes_on_the_results": {"notes": ["The free electrons' plasma energy is 4.29 eV (4.8 across c and 3.1 along c). The plasmon is given for light polarised across c, where the crystal conducts best. That polarisation's ε₁ first rises through zero at 1.64 eV, but with an ε₂ of 15 that is too damped to count as a plasmon. The lowest zero that is sharp, or has little loss, is the plasmon at 15.65 eV.", "Up to 8 eV, the mean ε₂ of the transitions between bands has a local peak of 10 at 4.9 eV. For light polarised across c, the ε₂ of the transitions between bands is already over 1 at 0.3 eV, the lowest energy that is looked at, so no onset is given. A clear window, in which it stays under 1 just above the plasmon, is looked for only where the plasmon lies under 5 eV.", "At 633 nm, by axis, ε is 2.3 + 15i across c and −0.44 + 10i along c. Depending on the polarisation, it reflects 46% across c and 44% along c, a contrast of 3 points by the unrounded values.", "Between 0.5 and 5 eV, a small sphere of it in water absorbs with its most prominent peak at 3.76 eV, where its cross-section for each volume is 39 μm² per μm³ and ε is 0.89 + 7.8i for the polarisation that absorbs most. The sphere's plasmon needs ε₁ near −3.5 and a small ε₂.", "From 5.76 eV to 6.37 eV, ε₁ is negative for one polarisation and positive for another, and that is the widest of several such stretches. But to count as hyperbolic it has to be larger in size than ε₂ in both, and no such range is 0.05 eV wide. Within that stretch it comes nearest at 5.92 eV, where ε is −0.86 + 8.1i across c and 0.80 + 7.7i along c."]}, "run_times": {"this_property": ["r²SCAN single point with independent-particle optics (10 atoms, 384 k-points, 192-point k-mesh for the optics, 152 bands, k·p interpolation between the k-points): 1.8 min on 4 vCPUs (AMD EPYC)."]}}